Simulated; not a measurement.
{"formula": "AuTi3N2", "space_group": "P6_3/mmc", "property": "relaxed structure and formation energy", "method": {"name": "r²SCAN", "program": "our DFT code", "known_error": "On compounds other than oxides and halides in our tests, it missed measured formation enthalpies by 0.06 eV per atom and volumes by 1.6% on average. Its competing phases and elements may have used any of our builds. Put on one zero, their energies agreed within 0.13 meV per atom in nine of ten, but about one magnetic run in fifty ended in another state."}, "notes": ["A learned potential took the relaxation's first steps, and DFT finished it. No distortion of lower symmetry was looked for, except any that an order of spins or orbitals brings, so the crystal may be unstable against one.", "The values with spin–orbit coupling rest on a further run, with no atom moved. All the others leave it out. In our tests on six compounds, our DFT code and VASP differed by 0.01 eV per atom on average in the coupling's effect on the formation energy.", "The hull is built from a list of measured and predicted phases of these elements, in the same method. Most of those were relaxed by a learned potential and then loosely by DFT, which in a few left the potential's cell as it was.", "In our tests the cohesive energies of 22 transition metals missed by 0.4 eV per atom on average, and a compound carries its elements' errors in proportion.", "The states at the Fermi level are averaged over about 0.1 eV.", "A label such as Ti1 counts that element's sites, in the structure's order.", "The formation energy is relative to fcc Au, ω-Ti (lower in r²SCAN than its usual form) and N₂ molecules.", "Our list of phases has no other structure of this formula, so none was compared."], "values": {"formation_energy_eV_per_atom": -1.449, "energy_above_hull_meV_per_atom": 45, "cohesive_energy_eV_per_atom": 5.96, "band_gap_eV": 0.0, "states_at_fermi_level_per_eV_per_atom": 0.64, "unenhanced_sommerfeld_coefficient_mJ_per_K2_per_mol_of_atoms": 1.5, "density_g_per_cm3": 8.44, "volume_Å3_per_atom": 12.09, "magnetic_order": "none", "formation_energy_with_spin_orbit_eV_per_atom": -1.46, "band_gap_with_spin_orbit_eV": 0.0, "states_at_fermi_level_with_spin_orbit_per_eV_per_atom": 0.62, "dimensions_of_bonding": 3, "is_polar": false, "nearest_neighbours_Å": {"Ti–N": 2.05, "Au–Ti": 2.84}, "neighbours": {"Au": "6 Ti at 2.84 Å and 6 Au at 3.04 Å [anticuboctahedron]", "Ti1": "6 N at 2.15 Å and 12 Ti (6 at 2.90 and 6 at 3.04 Å) [TiN₆ octahedron]", "Ti2": "3 N at 2.05 Å, 3 Au at 2.84 Å and 9 Ti (3 at 2.90 and 6 at 3.04 Å)", "N": "6 Ti (3 at 2.05 and 3 at 2.15 Å) [NTi₆ octahedron, angles 87 to 96°]"}, "lowest_mixture_of_other_formulas": [{"formula": "Ti6N5", "space_group": "C2/m", "share_of_atoms": 0.611, "formation_energy_eV_per_atom": -1.854, "structure_is_from": "Alexandria"}, {"formula": "Ti2AuN", "space_group": "Cmcm", "share_of_atoms": 0.222, "formation_energy_eV_per_atom": -1.259, "structure_is_from": "Alexandria"}, {"formula": "TiAu2", "space_group": "Cmcm", "share_of_atoms": 0.167, "formation_energy_eV_per_atom": -0.489, "structure_is_from": "our own calculations"}], "energy_above_that_mixture_meV_per_atom": 45}, "structure": {"cell": {"a": 3.04, "c": 18.123}, "sites": [["Au", "2b", 0, 0, 0.25], ["Ti", "2a", 0, 0, 0], ["Ti", "4f", "1/3", "2/3", 0.1271], ["N", "4f", "1/3", "2/3", 0.5689]], "relaxed_in": "r²SCAN", "before_relaxation": {"source": "a calculated one from the Open Quantum Materials Database", "space_group": "P6_3/mmc", "cell": {"a": 3.049, "c": 18.213}, "sites": [["Au", "2b", 0, 0, 0.25], ["Ti", "2a", 0, 0, 0], ["Ti", "4f", "1/3", "2/3", 0.1267], ["N", "4f", "1/3", "2/3", 0.5689]]}}, "repeats": [{"of": "relaxation and ground state", "report": ["VASP relaxed AuTi₃N₂ again in r²SCAN, from our DFT code's structure but with its own starting spins, with VASP's own PAW files and energies of the elements. Our DFT code's values are in brackets.", "It has space group P6_3/mmc, with a = 3.037 Å (3.040 Å), c = 18.153 Å (18.123 Å), and no atom shifted by more than 0.002 Å within the cell.", "Formation energy: −1.455 eV per atom (−1.449).", "Volume: 12.08 Å³ per atom (12.09).", "Gap: 0.00 eV (0.00)."], "run_times": {"this_calculation": ["The learned potential PET-OMat, finite-difference Hessian to precondition DFT's relaxation, 2 runs (12 atoms): 10 to 11 s each on 4 vCPUs (AMD EPYC)."]}}], "notes_on_the_results": {"notes": ["Through its 6 N, Ti1 shares edges with 12 Ti, and corners with 6 Ti (Ti–N–Ti 176°). Through its 3 N, Ti2 shares edges with 3 Ti, and corners with 9 Ti (Ti–N–Ti 96 to 176°). That count leaves out Au.", "No lower state came from starting with parallel or opposed spins. The first, coarse run had moments, which died in the relaxation."]}, "run_times": {"relaxation_and_ground_state": ["The learned potential PET-MAD, first guess at the structure, which DFT may not use (12 atoms): 14 s on 4 vCPUs (AMD EPYC).", "Our DFT code, r²SCAN single point, 9 runs (12 atoms): from 8 s (288 k-points, light settings) to 18 s (288 k-points, spin-polarised, light settings) on 4 vCPUs (AMD EPYC), summing to 2.2 min.", "Our DFT code, r²SCAN single point, 2 runs (24 atoms, 144 k-points, spin-polarised, light settings): 20 s each on 16 vCPUs (AMD EPYC).", "Our DFT code, r²SCAN relaxation, 3 runs (12 atoms): from 14 s (768 k-points, 4 steps) to 16 s (288 k-points, spin-polarised, 7 steps) on 16 vCPUs (AMD EPYC), summing to 46 s.", "Our DFT code, r²SCAN single point with band energies (12 atoms, 507 k-points, bands at 162 k-points): 8 s on 16 vCPUs (AMD EPYC).", "Our DFT code, r²SCAN single point with density of states (12 atoms, 200 k-points, 1,600-point k-mesh for the density of states): 15 s on 4 vCPUs (AMD EPYC).", "Our DFT code, r²SCAN+SOC single point with density of states (12 atoms, 200 k-points, 1,600-point k-mesh for the density of states): 19 s on 16 vCPUs (AMD EPYC).", "Together these used 41 vCPU-minutes."]}}